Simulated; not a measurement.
{"conductor": "CoAl (CsCl type)", "space_group": "Pm-3m (221)", "shape": "a free-standing wire along [111]", "atoms_in_the_bare_cut's_repeat": "Al12Co12", "nominal_diameter_nm_at_PBEsol's_lattice": 0.84, "series": ["The wires of CoAl (CsCl type) along [111]", "Conductors' bare wires of about 0.8 nm in diameter"], "about": "The ballistic conductance counts the channels that are open along the current, with the atoms at rest. It's the most that this perfect periodic structure could pass, with ideal contacts, and isn't a resistivity: a real line conducts far less once it's longer than a mean free path, and roughness can scatter its surface's states most.", "method": "Plane-wave PAW DFT in VASP, in PBEsol, r²SCAN and RPBE, at 450 eV, with the datasets Al and Co, about 11 Å of vacuum and no dipole correction. The structure is PBEsol's, and in r²SCAN and RPBE it's scaled evenly to that method's own bulk volume, without being relaxed again. The self-consistent run, which gives the work function, has a Gaussian smearing of 0.06 eV, and k-points that span 60 Å or more. In its fixed potential we took the bands and their slopes at 39 k-points in PBEsol, on a mesh that is 3 times as fine near the Fermi level. Our own script then continued each level linearly across its cell of that mesh, found the chemical potential at 300 K, and averaged the number of open channels over the electrons' energies. The bulk's values are calculated likewise, along the same direction. The nominal diameter and cross-section are those of a cylinder that holds the conductor's atoms at the bulk's mean volume for an atom. The excess energy is at 0 K, over as much of the bulk crystal as its atoms make. 1 fΩ m² is 10⁻¹⁵ Ω m², and one quantum is 77.5 µS.", "structure_found_by": "Of the round cuts of about this diameter through the crystal, we took the one that breaks the fewest bonds for its girth and keeps near the formula, by a count of bonds and not by DFT. It keeps PBEsol's bulk lattice along its axis, in the shortest repeat. PBEsol relaxed all its atoms, both as cut and from a shaken start with no symmetry. The shaken one ended no lower, to within 8 meV, so PBEsol then relaxed the other. Longer repeats and other packings weren't searched, so it needn't be the lowest form, and a real wire might reconstruct or break up. PBEsol's relaxation has 0.1 eV of smearing, and k-points that span 40 Å or more. With those it also tried a start with parallel moments and one with mixed signs. The cell is 0.107 eV lower with moments, so it was relaxed again with them, and the other methods start from those. Each method's final run also started from larger moments, whose state is taken, with no further relaxation, if it's over 3 meV lower. PBEsol was also searched again with its final run's settings, from parallel and mixed moments, and the lowest settled state is taken if it's over 3 meV lower, in that method alone and with no further relaxation. Another magnetic order may be lower still.", "tests": "Our sums gave free electrons' exact conductance within 1% in one, two and three dimensions, but they can miscount at a node or a small gap, usually upwards, unless the mesh there is very fine. Several metals' bulk conductances are within about 1% of those that a second code, our DFT code, gave by another method, and CoSi's and CuAl2's within 3%. A finer mesh moved most tested bulks' by at most about 1%. In six wires, of Cu, Ru, Mo, NiAl, CoSi and NbAs, a cutoff of 600 eV, 5 Å more vacuum or denser k-points in the self-consistent run moved r²SCAN's conductance by at most 1.3%, its excess energy by 0.2% and its work function by 0.09 eV (2%). Two other settings matter more. ", "lab_check": "The conductance hasn't been checked against measurements. The work functions missed our check, on 24 clean faces of ten elements, in films of 1.5 nm or more, against Derry, Kern and Worth's recommended values (as arXiv:1902.07811 quotes them). On average r²SCAN's were 0.28 eV (5.9%) off, PBEsol's 0.20 eV (4.2%) and RPBE's 0.41 eV (8.7%), mostly too low, where our mark was 5%. Their changes between faces were 38 to 43% off, against a mark of 35%, though about 89% had the right sign.", "results": {"PBEsol": {"ballistic_conductance_along": {"[111]": {"in_quanta_of_2e2_over_h": 7.08, "per_area_of_the_cross_section_per_fOhm_m2": 0.993, "the_bulk's_per_fOhm_m2": 0.439, "over_the_bulk's": 2.26, "quanta_with_the_chemical_potential_shifted_by_eV": {"-0.2": 5.06, "-0.1": 7.0, "+0.1": 4.95, "+0.2": 5.13}, "percent_in_the_up_spin": 51, "conductivity_over_the_bulk's_if_all_states_had_one_lifetime": 1.36}}, "density_of_states_at_the_chemical_potential_per_eV_and_atom_of_the_conductor": 1.1, "the_bulk's_density_of_states": 0.343, "work_function_eV": 4.66, "excess_energy_eV_per_atom": 0.951, "excess_energy_per_nominal_surface_J_m2": 2.84, "moments_in_the_atoms'_spheres_muB": {"least": -0.02, "most": 0.69, "sum": 5.98}}, "r²SCAN": {"lengths_scaled_by": 0.9994, "ballistic_conductance_along": {"[111]": {"in_quanta_of_2e2_over_h": 3.5, "per_area_of_the_cross_section_per_fOhm_m2": 0.492, "the_bulk's_per_fOhm_m2": 0.379, "over_the_bulk's": 1.3, "quanta_with_the_chemical_potential_shifted_by_eV": {"-0.2": 4.4, "-0.1": 3.64, "+0.1": 3.35, "+0.2": 2.55}, "percent_in_the_up_spin": 57, "conductivity_over_the_bulk's_if_all_states_had_one_lifetime": 0.785}}, "density_of_states_at_the_chemical_potential_per_eV_and_atom_of_the_conductor": 0.369, "the_bulk's_density_of_states": 0.299, "work_function_eV": 4.58, "excess_energy_eV_per_atom": 0.9, "excess_energy_per_nominal_surface_J_m2": 2.69, "moments_in_the_atoms'_spheres_muB": {"least": -0.23, "most": 1.28, "sum": 9.48}}, "RPBE": {"lengths_scaled_by": 1.0172, "ballistic_conductance_along": {"[111]": {"in_quanta_of_2e2_over_h": 5.54, "per_area_of_the_cross_section_per_fOhm_m2": 0.752, "the_bulk's_per_fOhm_m2": 0.421, "over_the_bulk's": 1.78, "quanta_with_the_chemical_potential_shifted_by_eV": {"-0.2": 5.77, "-0.1": 6.39, "+0.1": 4.66, "+0.2": 5.71}, "percent_in_the_up_spin": 40, "conductivity_over_the_bulk's_if_all_states_had_one_lifetime": 1.11}}, "density_of_states_at_the_chemical_potential_per_eV_and_atom_of_the_conductor": 0.824, "the_bulk's_density_of_states": 0.374, "work_function_eV": 4.46, "excess_energy_eV_per_atom": 0.795, "excess_energy_per_nominal_surface_J_m2": 2.29, "moments_in_the_atoms'_spheres_muB": {"least": -0.02, "most": 0.9, "sum": 7.62}}}, "agreement_on_the_conductance_per_area": {"[111]": {"range_across_methods_as_percent_of_their_mean": 67, "it_is": "above the bulk's in every method"}}, "inside_the_wire": {"about": "In PBEsol. The shares of the conductance along [111] weigh each state by its projections on the atoms' spheres, which favour d orbitals.", "a_bond_joins_atoms_of_the_ideal_cut_within_A": 2.93, "percent_of_the_bulk's_bonds_lost": 29, "mean_change_in_a_bond's_length_percent": -1.1, "widest_distance_across_between_nuclei_A": 6.9, "percent_of_atoms_that_lost_a_bond": 75, "percent_of_the_conductance_on_those": 87}, "structure_in_PBEsol": {"repeat_A": [[4.8899, 0.0, 0.0]], "currents'_directions": {"[111]": [1.0, 0.0, 0.0]}, "atoms_A": [["Co", 0.0, 4.5, 6.488], ["Al", 2.445, 4.5, 6.527], ["Al", 4.075, 3.402, 8.428], ["Co", 1.63, 3.369, 8.447], ["Co", 3.26, 5.631, 8.447], ["Al", 0.815, 5.598, 8.428], ["Co", 3.26, 2.243, 6.491], ["Al", 0.815, 2.124, 6.423], ["Co", 1.63, 6.757, 6.491], ["Al", 4.075, 6.875, 6.423], ["Al", 4.122, 3.322, 4.495], ["Co", 1.69, 3.449, 4.603], ["Co", 3.2, 5.551, 4.603], ["Al", 0.768, 5.678, 4.495], ["Co", 0.0, 4.5, 10.401], ["Al", 2.445, 4.5, 10.537], ["Co", -0.06, 1.211, 8.48], ["Al", 2.398, 1.054, 8.424], ["Co", 0.06, 7.789, 8.48], ["Al", 2.492, 7.946, 8.424], ["Co", 3.32, 2.261, 10.3], ["Al", 0.862, 2.232, 10.464], ["Co", 1.57, 6.739, 10.3], ["Al", 4.028, 6.768, 10.464]], "their_moments_muB": [0.15, -0.01, -0.01, 0.15, 0.15, -0.01, 0.53, -0.01, 0.53, -0.01, -0.02, 0.68, 0.68, -0.02, 0.53, -0.01, 0.68, -0.02, 0.68, -0.02, 0.68, -0.02, 0.68, -0.02]}, "run_times": ["PBEsol relaxation of a bulk crystal, in VASP (2 atoms): 5 s on 16 vCPUs (AMD EPYC).", "PBEsol bands of a bulk crystal, in VASP (2 atoms): 82 s on 16 vCPUs (AMD EPYC).", "r²SCAN relaxation of a bulk crystal, in VASP, 2 runs (2 atoms): 16 to 30 s each on 16 vCPUs (AMD EPYC).", "r²SCAN bands of a bulk crystal, in VASP (2 atoms): 194 s on 16 vCPUs (AMD EPYC).", "RPBE relaxation of a bulk crystal, in VASP, 2 runs (2 atoms): 6 to 12 s each on 16 vCPUs (AMD EPYC).", "RPBE bands of a bulk crystal, in VASP (2 atoms): 70 s on 16 vCPUs (AMD EPYC).", "PBEsol relaxation of a wire, in VASP, 4 runs (24 atoms): 177 to 536 s each on 32 vCPUs (AMD EPYC, Intel Xeon).", "PBEsol single point of a wire, in VASP, 5 runs (24 atoms): 219 to 584 s each on 32 vCPUs (AMD EPYC, Intel Xeon).", "PBEsol bands of a wire, in VASP (24 atoms): 665 s on 32 vCPUs (AMD EPYC).", "PBEsol single point of a bulk crystal, in VASP (2 atoms): 15 s on 16 vCPUs (Intel Xeon).", "r²SCAN bands of a wire, in VASP (24 atoms): 1,938 s on 32 vCPUs (Intel Xeon).", "r²SCAN single point of a wire, in VASP (24 atoms): 878 s on 32 vCPUs (Intel Xeon).", "r²SCAN single point of a bulk crystal, in VASP (2 atoms): 38 s on 16 vCPUs (Intel Xeon).", "RPBE bands of a wire, in VASP (24 atoms): 1,659 s on 32 vCPUs (Intel Xeon).", "RPBE single point of a wire, in VASP (24 atoms): 414 s on 32 vCPUs (Intel Xeon).", "RPBE single point of a bulk crystal, in VASP (2 atoms): 17 s on 16 vCPUs (AMD EPYC)."]}